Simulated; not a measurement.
{"formula": "Lu", "space_group": "P6_3/mmc", "property": "sound speeds, the Debye temperature, and rough estimates of the thermal conductivity", "method": {"name": "Christoffel's equation for sound, starting from the crystal as relaxed in r²SCAN+D4", "program": "dft", "run_in": "r²SCAN+D4", "by_quantity": ["Debye temperature, longitudinal speed of sound, transverse speed of sound: r²SCAN+D4, from the elastic constants"], "in_general": "The elastic constants, from strained cells in the ground state's own method, give the speeds and the Debye temperature. Cahill's model gives the conductivity of a glass, and Slack's formula a rough one for the crystal, with no scattering calculated and the anharmonicity guessed from Poisson's ratio. In our test on 51 measured crystals, with r²SCAN's elastic constants, Slack's was typically off by a factor of 2.6, either way. The ground state's own program gives the stresses. Our own scripts fit the elastic constants to them, and apply the published formulas."}, "values": {"longitudinal_sound_speed_of_a_polycrystal_in_km/s": 3.13, "shear_sound_speed_of_a_polycrystal_in_km/s": 1.92, "Debye_mean_of_the_sound_speeds_in_km/s": 2.12, "highest_sound_speed_in_any_direction_in_km/s": 3.21, "lowest_sound_speed_in_any_direction_in_km/s": 1.83, "acoustic_impedance_of_a_polycrystal_in_MRayl": 31.3, "Debye_temperature_from_the_elastic_constants_in_K": 205, "least_lattice_thermal_conductivity_at_300_K_by_Cahill's_model_in_W/(m_K)": 0.4, "lattice_thermal_conductivity_at_300_K_by_Slack's_formula_in_W/(m_K)": null}, "structure": {"cell": {"a": 3.468, "c": 5.591}, "sites": [["Lu", "2c", "1/3", "2/3", 0.25]], "relaxed_in": "r²SCAN+D4", "starting_structure": "a measured one from the Crystallography Open Database"}, "notes_on_the_results": {"notes": ["Sound, from the elastic constants by the DFT code's r²SCAN+D4: in a polycrystal 3.13 km/s lengthwise and 1.92 in shear, from a bulk modulus of 48.8 GPa, a shear modulus of 36.8 GPa and a density of 9.98 g/cm³. Its acoustic impedance is 31.3 MRayl.", "The three waves' speeds in km/s are 3.17, 1.92 and 1.83 along a; 3.21, 1.92 and 1.92 along c. Over all directions they range from 1.83 to 3.21.", "Debye temperature: 205 K, from a mean speed of 2.12 km/s, which is over the single crystal's directions and weights the slowest waves most.", "Cahill's model gives 0.40 W/(m K) at 300 K for the conductivity that its lattice would have as a glass, which is roughly the least that it could have.", "In r²SCAN+D4 it is a metal, whose electrons carry and scatter heat, so Slack's estimate is left out.", "A scan of these strained cells with the program dftd4 found no sharp step in D4."]}, "run_times": {"this_calculation": ["r²SCAN+D4 relaxation in a fixed cell for the elastic constants, 5 runs (2 atoms, 8,640 k-points, spin-polarised): from 31 s (1 step) to 8.0 min (4 steps) on 16 vCPUs, summing to 14 min.", "dftd4, D4 dispersion coefficients under strain (2 atoms): 1 s on 4 vCPUs (Intel Xeon).", "Together these used 3.8 vCPU-hours."]}}